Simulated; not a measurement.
{"formula": "Pd2Au2Sn", "space_group": "Imma", "property": "Mössbauer parameters", "of": {"nucleus": "197Au"}, "method": {"name": "r²SCAN", "program": "dft", "known_error": "Those of linear gold(I) were 11 to 38% too small, and those of square-planar gold(III) up to 1.9 mm/s off, most of all where the measured one is near zero."}, "notes": ["Spin–orbit coupling is left out, which can move the gradients at and beside Au and Sn. In our tests it moved some heavy elements' by next to nothing, and Bi's in Bi₂Se₃ by over half."], "structure": {"cell": {"a": 4.572, "b": 5.783, "c": 13.331}, "sites": [["Pd", "8h", 0, 0.0021, 0.1856], ["Au", "4e", 0, 0.25, -0.0003], ["Au", "4e", 0, 0.25, 0.6255], ["Sn", "4e", 0, 0.25, 0.3692]], "relaxed_in": "r²SCAN", "starting_structure": "a calculated one from the Alexandria database"}, "values": {"sites": {"Au1": {"isomer_shift_mm_per_s": null, "quadrupole_splitting_mm_per_s": -1.65, "Vzz_1e21_V_per_m2": -14.3, "asymmetry": 0.75, "Vzz_axis": "along c"}, "Au2": {"isomer_shift_mm_per_s": null, "quadrupole_splitting_mm_per_s": -1.61, "Vzz_1e21_V_per_m2": -15.1, "asymmetry": 0.17, "Vzz_axis": "along a"}}}, "ground_state": {"method": "r²SCAN", "program": "dft", "energy_above_hull_meV_per_atom": 66, "magnetic_order": "none"}, "notes_on_the_results": {"notes": ["The parameters are for atoms at rest. Velocities are for the γ ray of 77.3 keV. The splitting has the sign of eQVzz, for the ground level's tabulated quadrupole moment Q of +547 mb (Stone, IAEA, INDC(NDS)-0833, 2021). A site's number counts its element's sites in the structure's order.", "At Au1 the isomer shift comes out as +0.69 mm/s.", "At Au2 the isomer shift comes out as +1.28 mm/s.", "By Löwdin's projections in the DFT code, Au1's d orbitals hold 9.72 electrons, and dxy + dx²−y² − (dxz + dyz)/2 − dz² is +0.01, with z along the axis of Vzz; Au2's d orbitals hold 9.72 electrons, and dxy + dx²−y² − (dxz + dyz)/2 − dz² is −0.01, with z along the axis of Vzz. These counts move charge from anions to cations, so they compare only between sites with like neighbours, and to about 0.03 electron. A positive imbalance makes Vzz more positive, but uneven p orbitals, which aren't counted, often outweigh it.", "The isomer shift is against a source in Pt, from the density at the nucleus by a straight line that is fitted to the measured shifts of 12 sites. It misses those by nearly a fifth of their range, so the shift isn't given as a value."]}, "run_times": {"this_property": ["r²SCAN single point with electric field gradients (10 atoms, 2,592 k-points): 56 s on 16 vCPUs (Intel Xeon).", "r²SCAN single point with electric field gradients on a coarser k-mesh as a check (10 atoms, 1,125 k-points): 79 s on 4 vCPUs (Intel Xeon).", "r²SCAN single point (10 atoms, 540 k-points): 45 s on 4 vCPUs (AMD EPYC).", "Together these used 23 vCPU-minutes."]}}